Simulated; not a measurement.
{"formula": "Ag2HgSiTe3Se", "space_group": "Cm", "property": "Seebeck coefficient against doping and temperature", "of": {"carriers": "holes"}, "method": {"name": "Boltzmann equation at a constant relaxation time, on r²SCAN's bands with spin–orbit coupling and without rVV10", "program": "The DFT code and BoltzTraP2 26.3.1", "known_error": "In our tests on 18 doped crystals with gaps under 1 eV in r²SCAN, it missed 76 measured coefficients by 24 μV/K in the median, and nine in ten by under 100."}, "notes": ["BoltzTraP2 interpolated the bands from 390 k-points that symmetry leaves distinct, and misses further points near the edges by about 1 meV.", "The undoped values hang on the gap, and the coefficient above all on the assumption that electrons and holes have the same relaxation time. At 300 K they hold only for a perfect crystal, since a real one's defects can outnumber so few carriers.", "Each mass is that of one parabolic band with as many holes and the same conductivity or Seebeck coefficient. Those are of the holes alone, and count the undoped crystal's own among them.", "The values without an axis are for grains of all orientations side by side. In so low a symmetry the axes are the conductivity's principal ones, which are found anew at each doping and temperature.", "While one sign of carrier conducts, the coefficient depends on how the relaxation time changes with energy, and not on its length. The second set of values has scattering in proportion to the density of states, which in doped crystals missed measurements by more, nearly always falling short, and sometimes had the wrong sign.", "Doping only moves the Fermi level in the static crystal's bands, which is crude at 10²¹ per cm³. Phonon drag and polarons are left out, and whether the crystal can be so doped or so heated isn't calculated.", "The remaining notes are on the crystal's structure and ground state.", "r²SCAN+rVV10 puts Cu's and Ag's filled d levels too high, so such a compound's gap is typically 0.6 to 1.1 eV too narrow, and can close."], "caution": "Some of these results are doubtful; see the notes after them.", "values": {"net_doping_per_cm3": [1e+18, 1e+19, 1e+20, 1e+21], "seebeck_coefficient_microvolt_per_K": {"300 K": [364, 187, 86, 44], "600 K": [378, 320, 173, 83], "900 K": [-111, 271, 241, 114]}, "seebeck_coefficient_with_scattering_by_density_of_states_microvolt_per_K": {"300 K": [281, 106, 7, 12], "600 K": [233, 202, 53, 14], "900 K": [-162, 114, 104, 22]}, "seebeck_coefficient_by_axis_microvolt_per_K": {"best conducting": {"300 K": [362, 183, 78, 39], "600 K": [382, 308, 160, 71], "900 K": [-121, 256, 224, 97]}, "second": {"300 K": [367, 192, 94, 46], "600 K": [419, 331, 181, 85], "900 K": [-134, 330, 248, 116]}, "third": {"300 K": [382, 204, 112, 58], "600 K": [266, 360, 217, 112], "900 K": [-52, 226, 293, 149]}}, "conductivity_over_relaxation_time_1e18_per_ohm_m_s": {"300 K": [0.091, 0.82, 5.5, 33], "600 K": [0.073, 0.59, 4.8, 31], "900 K": [0.41, 0.56, 4.1, 29]}, "conductivity_over_relaxation_time_by_axis_1e18_per_ohm_m_s": {"best conducting": {"300 K": [0.18, 1.6, 10, 52], "600 K": [0.14, 1.1, 8.6, 48], "900 K": [0.71, 0.99, 6.9, 43]}, "second": {"300 K": [0.068, 0.61, 4.5, 29], "600 K": [0.056, 0.47, 4.0, 28], "900 K": [0.28, 0.44, 3.4, 25]}, "third": {"300 K": [0.023, 0.22, 1.8, 18], "600 K": [0.027, 0.19, 1.8, 18], "900 K": [0.23, 0.26, 1.8, 18]}}, "undoped_seebeck_coefficient_microvolt_per_K": {"300 K": -226, "600 K": -191, "900 K": -174}, "undoped_seebeck_coefficient_with_scattering_by_density_of_states_microvolt_per_K": {"300 K": -403, "600 K": -240, "900 K": -194}, "undoped_seebeck_coefficient_by_axis_microvolt_per_K": {"best conducting": {"300 K": -116, "600 K": -160, "900 K": -184}, "second": {"300 K": -203, "600 K": -205, "900 K": -231}, "third": {"300 K": -610, "600 K": -264, "900 K": -70}}, "undoped_conductivity_over_relaxation_time_1e18_per_ohm_m_s": {"300 K": 0.0002, "600 K": 0.048, "900 K": 0.43}, "undoped_conductivity_over_relaxation_time_by_axis_1e18_per_ohm_m_s": {"best conducting": {"300 K": 0.00035, "600 K": 0.082, "900 K": 0.75}, "second": {"300 K": 0.00014, "600 K": 0.033, "900 K": 0.3}, "third": {"300 K": 0.00011, "600 K": 0.028, "900 K": 0.24}}, "undoped_carriers_of_each_sign_per_cm3": {"300 K": 800000000000000.0, "600 K": 2.5e+17, "900 K": 2.8e+18}, "fermi_level_below_the_valence_band_top_eV": {"300 K": [-0.04, 0.03, 0.14, 0.35], "600 K": [-0.16, -0.04, 0.1, 0.33], "900 K": [-0.23, -0.14, 0.05, 0.3]}, "conductivity_mass_in_electron_masses": {"300 K": [0.31, 0.34, 0.51, 0.86], "600 K": [0.46, 0.47, 0.59, 0.91], "900 K": [0.62, 0.63, 0.7, 0.99]}, "seebeck_mass_in_electron_masses": {"300 K": [0.37, 0.4, 0.65, 1.5], "600 K": [0.58, 0.6, 0.81, 1.4], "900 K": [0.85, 0.86, 0.99, 1.4]}, "highest_power_factor_over_relaxation_time_1e10_W_per_m_K2_s": {"300 K": 6.9, "600 K": 22, "900 K": 38}, "doping_at_that_power_factor_per_cm3": {"300 K": 7e+20, "600 K": 7e+20, "900 K": 7e+20}, "seebeck_coefficient_at_that_power_factor_microvolt_per_K": {"300 K": 54, "600 K": 96, "900 K": 129}, "with_a_coefficient_of_at_least_100_microvolt_per_K": {"highest_power_factor_over_relaxation_time_1e10_W_per_m_K2_s": {"300 K": 3.6, "600 K": 22}, "doping_at_that_power_factor_per_cm3": {"300 K": 6e+19, "600 K": 6e+20}, "seebeck_coefficient_at_that_power_factor_microvolt_per_K": {"300 K": 101, "600 K": 100}}, "gap_of_these_bands_eV": 0.44}, "structure": {"cell": {"a": 8.889, "b": 8.701, "c": 7.447, "beta": 125.55}, "sites": [["Ag", "4b", 0, 0.2259, 0], ["Hg", "2a", 0.4059, 0, 0.4877], ["Si", "2a", 0.9628, 0, 0.532], ["Te", "2a", 0.3158, 0, 0.7897], ["Te", "4b", 0.3719, 0.2748, 0.27], ["Se", "2a", 0.8376, 0, 0.7218]], "relaxed_in": "r²SCAN+rVV10", "starting_structure": "a calculated one from the Open Quantum Materials Database"}, "ground_state": {"method": "r²SCAN+rVV10", "program": "dft", "energy_above_hull_meV_per_atom": 45, "magnetic_order": "none"}, "notes_on_the_results": {"notes": ["The undoped crystal's own electrons and holes change the coefficient by 10 μV/K or more up to 10¹⁸ per cm³ at 600 K and up to 10¹⁹ at 900 K, and the second set's often at heavier doping and lower temperature too. Those values, of which some even have their sign reversed, hang on the gap, and on giving electrons and holes the same relaxation time. r²SCAN usually makes a gap too narrow. HSE06 gives these bands a gap of 0.83 eV.", "The bands have a gap of 0.44 eV, against a gap of 0.53 eV without spin–orbit coupling.", "Within 0.3 eV of their top, the valence bands have maxima at Γ (one valley), at a point near k = (0.97, 0, −0.42) (2 valleys, with one spin, 0.16 eV lower) and at a point near k = (0, 0.11, 0) (one valley, with one spin, 0.28 eV lower). Here k is in the reciprocal axes of the conventional cell. Valleys with a barrier of under 15 meV between them count as one. Where the coupling parts the spins, a valley that is named for a point may lie beside it.", "The highest power factor is sought among the dopings of 10¹⁷ to 10²¹ per cm³ that give the coefficient the carriers' own sign, and leave the Fermi level within 0.5 eV of the gap. At 300 and 600 K its coefficient is under 100 μV/K in size, so the carriers' own conduction of heat would leave a poor thermoelectric.", "The remaining notes are on the crystal's structure and ground state.", "The crystal's relaxation moved far from the starting structure."]}, "run_times": {"this_property": ["r²SCAN single point, 2 runs (8 atoms): 20 s (36 k-points) and 98 s (180 k-points) on 4 vCPUs (Intel Xeon).", "r²SCAN single point with band energies, 2 runs (8 atoms, 100 k-points): 19 s (bands at 5 k-points) and 61 s (bands at 177 k-points) on 4 vCPUs (Intel Xeon).", "r²SCAN+SOC single point with band energies, 4 runs (8 atoms, 75 k-points): from 24 s (bands at 55 k-points) to 66 s (bands at 133 k-points) on 16 vCPUs, summing to 3.5 min.", "BoltzTraP2, band interpolation and Boltzmann transport (8 atoms, 10 bands, 390 irreducible k-points): 21 s on 4 vCPUs (AMD EPYC).", "BoltzTraP2, band interpolation and search for valleys (8 atoms, 10 bands, 390 irreducible k-points): 18 s on 4 vCPUs (AMD EPYC).", "Together these used 71 vCPU-minutes."]}}